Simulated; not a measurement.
{"formula": "GeNb2O6", "space_group": "Cc", "property": "point defect", "of": {"defect": "N on O's site", "site": ["O", "4a", 0.0599, 0.077, 0.2946]}, "method": {"name": "HSE06 supercell at one k-point, with the atoms held where r²SCAN left them after a search in PBEsol, and corrected for its size", "program": "VASP 6.6.1, with our DFT code for the band gap and the permittivities, and pydefect 0.10.1 for the correction", "known_error": "Only two deep acceptors' levels were checked, which were 0.06 and 0.13 eV deeper than measured; it binds localised holes less deeply than our study in r²SCAN, by up to 2 eV in the widest gaps."}, "notes": ["Only the nearest neighbours are listed, so longer bonds may be left out.", "The remaining notes are on the crystal's structure and ground state.", "The gap in r²SCAN is typically 20 to 30% too narrow, by our tests."], "caution": "Some of these results are doubtful; see the notes after them.", "values": {"host_band_gap_eV": 2.69, "stable_charges": [1, 0, -1], "transition_levels": [{"charges": "+1/0", "above_valence_band_eV": 0.71, "below_conduction_band_eV": 1.98}, {"charges": "0/-1", "above_valence_band_eV": 0.94, "below_conduction_band_eV": 1.75}]}, "structure": {"cell": {"a": 16.862, "b": 4.876, "c": 5.574, "beta": 89.99}, "sites": [["Ge", "4a", 0, 0.1895, 0], ["Nb", "4a", 0.1627, 0.2457, 0.3805], ["Nb", "4a", 0.3255, 0.2567, 0.0232], ["O", "4a", 0.0599, 0.077, 0.2946], ["O", "4a", 0.1321, 0.4588, 0.6309], ["O", "4a", 0.2083, 0.0612, 0.0457], ["O", "4a", 0.2713, 0.4371, 0.3423], ["O", "4a", 0.3483, 0.0415, 0.7598], ["O", "4a", 0.4213, 0.4253, 0.0756]], "relaxed_in": "r²SCAN", "starting_structure": "a guess, made by putting other elements into another crystal's structure, and relaxing or resizing it with learned potentials"}, "ground_state": {"method": "r²SCAN", "program": "our DFT code", "energy_above_hull_meV_per_atom": 17, "magnetic_order": "none"}, "notes_on_the_results": {"notes": ["Charges from +1 to −1 were calculated, in a supercell of 72 atoms whose images lie 10.4 Å apart. There, at one mean-value k-point, away from Γ, VASP relaxed eleven defect structures with PBEsol, and then, with r²SCAN, the best at each charge that the defect held. A relaxation stops, often at its first step in the second functional, once it is predicted to gain under 4 meV more in the first or 8 meV in the second, and that gain is counted. One that runs out of steps may have up to 50 meV left. The size correction (after Kumagai and Oba) uses a static permittivity of 20 to 47 by axis. Of three sites it is on the one that is lowest at a charge of −1, by 0.05 and 0.25 eV in PBEsol. Its other charges were started only there, and on another site its levels may differ. Of the six sites that O has, only three were calculated.", "VASP then ran HSE06 on four of the defect's structures and on the perfect cell, with the atoms held. Those are the states that were stable in r²SCAN or might become so, and the hybrid hasn't tested any other charge. The valence-band top is the perfect cell's highest level, moved by r²SCAN's step from its k-point to the true top, and the gap of 2.7 eV is HSE06's by our DFT code.", "As the Fermi level rises through the gap, the defect's charge goes from +1 to 0, then −1. (+1/0) lies 0.71 eV above the valence-band top and 1.98 eV below the conduction-band bottom. (0/−1) lies 0.94 eV above the valence-band top and 1.75 eV below the conduction-band bottom.", "Counting from the valence-band top, the study from r²SCAN's energies, in the same gap, has (+1/0) unsettled at 0.63 eV; (0/−1) at 0.93 eV. That study's energy at a charge of 0 isn't plain r²SCAN's, whose self-interaction tends to spread a carrier. The trapped hole's energy is taken from its orbital, as calculated in the same structure without that carrier.", "At a charge of −1, it has 1 Nb at 1.91 Å and 2 Ge at 1.93 to 1.96 Å, where O had 1 Nb at 1.98 Å and 2 Ge at 2.00 Å. At a charge of 0, with one unpaired electron and 46% of the atoms' spin on one Ge, it has 2 Ge at 1.83 to 1.98 Å and 1 Nb at 1.97 Å, where O had 1 Nb at 1.98 Å and 2 Ge at 2.00 Å. At a charge of +1, it has 2 Ge at 1.78 to 1.96 Å and 1 Nb at 2.03 Å, where O had 1 Nb at 1.98 Å and 2 Ge at 2.00 Å.", "At a charge of −1, HSE06 leaves a force of 0.8 eV/Å, net of any in the perfect cell, on an atom, so that state might gain up to some tenths of an eV by relaxing. With self-interaction taken out, the study in r²SCAN traps a hole 0.93 eV from the valence-band top, at a charge of 0. Methods can differ by half an eV or more on such a carrier, even on one structure.", "The charge 0 is stable by only 0.11 eV, which is within this method's error, so it may not be stable at all. In the study in r²SCAN, the last hole at a charge of +1 is bound hardly more deeply, if at all, than one that traps itself in the perfect crystal, which gains 0.56 eV with its self-interaction avoided. So it may belong or pass to the host, and that charge may not be stable. In such a compound of Nb, HSE06's gap may be too wide as well as too narrow, and the levels' depths err with it."]}, "run_times": {"this_property": ["Our DFT code, r²SCAN single point (18 atoms, 36 k-points): 14 s on 4 vCPUs (Intel Xeon).", "Our DFT code, HSE06 single point with band energies (18 atoms, 36 k-points, bands at 2 k-points): 46 s on 16 vCPUs (AMD EPYC).", "Our DFT code, r²SCAN single point with band energies (18 atoms, 100 k-points, bands at 4 k-points): 39 s on 4 vCPUs (Intel Xeon).", "Our DFT code, r²SCAN DFPT Γ-point phonons, permittivity and Born charges with their ground state (18 atoms, 72 k-points, further k-points of its own for the field's response): 89 s on 16 vCPUs (AMD EPYC).", "pydefect, finite-size charge corrections, 17 runs: 2 to 3 s each on 4 vCPUs, summing to 37 s.", "Its runs, timed or not, include those on the perfect crystal, and the semilocal search for the defect's structures."]}}